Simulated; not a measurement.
{"material": "amorphous Tb₀.₆In₀.₄O₁.₅ on monolayer WSe₂", "family": "amorphous insulators on monolayer channels", "design": {"channel": "WSe2", "host": "Tb", "guest": "In", "share": 0.4, "nitrogen": 0}, "what": "one periodic stack of amorphous Tb₀.₆In₀.₄O₁.₅ and monolayer WSe₂, with two interfaces", "formula": "In20Tb30W12H8O79Se24", "method": "A stack is periodic, with one perfect trigonal prismatic sheet of 12 formula units between the two faces of a film of the insulator. The film was melted and quenched alone by the learned potential PET-MAD, with every mass set to 25 u, and four hydrogens on each face, which extra anions balance (two H₂O in an oxide). Restraints kept it within 21 Å, the anions apart, and each hydrogen on an anion near its face. That potential, with D3's dispersion, laid the sheet on the film and set the stack's height. Then r²SCAN+rVV10 relaxed its atoms for up to about eight steps at Γ, and r²SCAN at one other k-point lined up the sheet and the film's middle by the potentials at their atoms. The insulator's edges are medians over 6 cells of the glass alone, which PET-MAD quenched and r²SCAN relaxed. They are from PBE0 with 1/ε∞ of exact exchange, in one snapshot of PET-MAD's zero-point and 300 K vibrations. The sheet is cut from the 2H crystal, as r²SCAN+rVV10 relaxes that. Its edges are the free sheet's in HSE06, each moved as spin–orbit coupling moves r²SCAN's. The code is our DFT code, but for the crystal, the spin–orbit shifts and the glass's ε∞, which are VASP's.", "check_against_measurements": {"summary": "This method failed its check, against 20 barriers for holes by photoemission on MoS₂ and WS₂ of one or more layers. A change of insulator was 1.31 eV off (root mean square), where 0.5 was allowed and predicting no change gives 1.28. The values were 1.0 eV off, and the worst, one each of TiO₂ and ZnO, 2.5 eV. Three changes of channel on silica were 0.95 eV off, against 0.57. Six conduction edges by internal photoemission were from 0.4 eV too low to 1.4 eV too high. These figures are from before hydrogen was tethered to the anions in the melt. The channel's gap, which the barrier for electrons subtracts, is unchecked, as are the density, the permittivity and the bonds.", "properties": {}}, "known_limit": "Where our DFT code holds a lanthanide's 4f shell in the core, it uses pslibrary's PAW files with an added f projector. That projector was set by agreement with VASP, so a repeat in VASP isn't wholly independent.", "caveats": ["The barriers rest on the dipoles of the film's faces, which the potential and the assumed amount of hydrogen set, and the standard errors leave that out. The potential feels no long-range field, and nothing keeps a film unpolarised. So a stack's barriers are for the film's middle, between faces whose own can differ by 2 eV. An insulator that is grown on a sheet may meet it quite differently, and its screening of the sheet's gap isn't included.", "A stack has a gap if r²SCAN gives it over 0.3 eV at its one k-point. The others are averaged in, and the mean is unsound if they are the majority.", "The learned potential treated Tb as Y. DFT has Tb with its 4f shell in the core, so the edges leave out any 4f levels.", "By our own rule, a cell is partly crystallised if its cations' strongest Bragg peak is over half a perfect crystal's. Glassy ones have 0.15 to 0.4 of it, and some lie between.", "The hybrid's gaps of these glasses can miss those of real films by about 2 eV either way. Silica's is 9.9 eV against a measured 8.9 (Afanas'ev and Stesmans, 2000).", "The quick quench leaves defects in some films, such as molecules of water, or silicon with under four anions."], "this_stack": {"electron_barrier_ev": 0.336, "hole_barrier_ev": 2.156, "r2scan_gap_at_one_k_point_ev": 2.165}, "mean_of_all_stacks": {"electron_barrier_ev": 1.053, "hole_barrier_ev": 1.439, "percent_with_a_gap": 93.75}, "partly_crystallised": false, "strongest_bragg_peak_of_the_cations": 0.284, "closest_pair_across_without_hydrogen": {"atoms": "Se–O", "angstrom": 2.82}, "hydrogens_on_no_anion": 0, "oxygens_with_two_or_more_hydrogens": 0, "quench_ps": 15.3, "structure_from_learned_potential": {"lattice_angstrom": [[11.424, 0.0, 0.0], [-5.712, 9.894, 0.0], [0.0, 0.0, 24.427]], "sites_fractional": [["W", 0.1775, 0.6988, 0.0588], ["Se", 0.8422, 0.3628, 0.9915], ["Se", 0.8445, 0.3641, 0.1285], ["W", 0.3452, 0.0302, 0.06], ["Se", 0.0102, 0.6967, 0.9909], ["Se", 0.0117, 0.6961, 0.1281], ["W", 0.1771, 0.1975, 0.0594], ["Se", 0.8462, 0.8631, 0.994], ["Se", 0.8475, 0.8647, 0.1284], ["W", 0.3447, 0.5298, 0.0602], ["Se", 0.008, 0.1944, 0.9919], ["Se", 0.0107, 0.1997, 0.1268], ["W", 0.5098, 0.8635, 0.0613], ["Se", 0.1776, 0.5296, 0.9914], ["Se", 0.1762, 0.5317, 0.1255], ["W", 0.5108, 0.3631, 0.06], ["Se", 0.1787, 0.0305, 0.9916], ["Se", 0.1784, 0.0312, 0.128], ["W", 0.6783, 0.6971, 0.0614], ["Se", 0.3449, 0.3641, 0.9917], ["Se", 0.3438, 0.3626, 0.1277], ["W", 0.8446, 0.0309, 0.0611], ["Se", 0.512, 0.6979, 0.9936], ["Se", 0.5101, 0.6961, 0.1291], ["W", 0.6772, 0.1981, 0.061], ["Se", 0.3463, 0.8644, 0.9914], ["Se", 0.3422, 0.8627, 0.1283], ["W", 0.8449, 0.5302, 0.06], ["Se", 0.5118, 0.1969, 0.9921], ["Se", 0.5099, 0.197, 0.1287], ["W", 0.0134, 0.8631, 0.0602], ["Se", 0.678, 0.5312, 0.9925], ["Se", 0.6778, 0.5296, 0.1283], ["W", 0.0086, 0.363, 0.0591], ["Se", 0.6767, 0.0312, 0.9942], ["Se", 0.6773, 0.0302, 0.1294], ["O", 0.9751, 0.1341, 0.6475], ["In", 0.4127, 0.5577, 0.3471], ["In", 0.0636, 0.0094, 0.5183], ["Tb", 0.4048, 0.4018, 0.4583], ["O", 0.0179, 0.274, 0.3965], ["Tb", 0.093, 0.4943, 0.3992], ["O", 0.7057, 0.8719, 0.895], ["O", 0.8432, 0.5991, 0.6804], ["O", 0.5092, 0.9544, 0.3377], ["O", 0.9975, 0.8985, 0.4437], ["Tb", 0.7861, 0.7981, 0.4031], ["O", 0.4794, 0.1448, 0.7011], ["O", 0.4551, 0.4898, 0.2705], ["Tb", 0.3605, 0.4367, 0.7291], ["O", 0.1972, 0.4376, 0.781], ["Tb", 0.119, 0.7854, 0.4464], ["O", 0.9076, 0.6282, 0.475], ["O", 0.2113, 0.9405, 0.6524], ["Tb", 0.2334, 0.6419, 0.7906], ["O", 0.8921, 0.4635, 0.3686], ["O", 0.4902, 0.4048, 0.6294], ["O", 0.7107, 0.8454, 0.7812], ["Tb", 0.7163, 0.4716, 0.4077], ["O", 0.9606, 0.4643, 0.2599], ["Tb", 0.0568, 0.2533, 0.307], ["O", 0.6333, 0.7533, 0.6635], ["In", 0.8846, 0.2507, 0.6591], ["O", 0.9887, 0.1365, 0.5337], ["O", 0.6642, 0.4015, 0.26], ["In", 0.614, 0.9122, 0.5065], ["O", 0.3363, 0.6487, 0.8705], ["Tb", 0.8863, 0.1692, 0.4633], ["In", 0.3112, 0.4598, 0.8646], ["O", 0.6046, 0.7348, 0.3453], ["O", 0.2295, 0.2243, 0.3281], ["O", 0.2079, 0.4937, 0.3253], ["In", 0.1722, 0.579, 0.6452], ["O", 0.5342, 0.284, 0.4765], ["O", 0.8771, 0.7034, 0.2415], ["O", 0.2432, 0.1616, 0.5696], ["O", 0.087, 0.6818, 0.5955], ["Tb", 0.4423, 0.3003, 0.304], ["O", 0.019, 0.5098, 0.8308], ["O", 0.285, 0.4819, 0.6539], ["O", 0.9084, 0.9805, 0.3406], ["O", 0.2406, 0.2342, 0.6828], ["In", 0.3585, 0.1736, 0.6395], ["O", 0.8736, 0.343, 0.4981], ["O", 0.6552, 0.1077, 0.4693], ["In", 0.5548, 0.8454, 0.7152], ["O", 0.9192, 0.8773, 0.6855], ["O", 0.0959, 0.8909, 0.3161], ["In", 0.0076, 0.7836, 0.6397], ["O", 0.2002, 0.3891, 0.2277], ["In", 0.0462, 0.8282, 0.8183], ["O", 0.8238, 0.1708, 0.297], ["O", 0.3581, 0.3426, 0.8096], ["In", 0.3509, 0.1226, 0.5041], ["O", 0.649, 0.6004, 0.4571], ["O", 0.1326, 0.6037, 0.4819], ["O", 0.7128, 0.3512, 0.7956], ["O", 0.4591, 0.101, 0.5769], ["O", 0.6462, 0.7589, 0.5516], ["Tb", 0.6741, 0.2528, 0.533], ["O", 0.0117, 0.9513, 0.8689], ["Tb", 0.1591, 0.2921, 0.5949], ["O", 0.4106, 0.8417, 0.4969], ["O", 0.1977, 0.7346, 0.2532], ["Tb", 0.2913, 0.886, 0.3153], ["Tb", 0.8971, 0.5104, 0.7541], ["Tb", 0.3058, 0.8607, 0.581], ["O", 0.7254, 0.2828, 0.6296], ["Tb", 0.135, 0.0514, 0.3802], ["O", 0.1174, 0.6384, 0.7161], ["In", 0.9656, 0.5266, 0.5376], ["In", 0.784, 0.3246, 0.3035], ["Tb", 0.5217, 0.0871, 0.402], ["O", 0.7951, 0.6415, 0.3498], ["O", 0.6111, 0.2732, 0.3559], ["O", 0.3375, 0.4624, 0.5364], ["In", 0.7753, 0.6693, 0.524], ["O", 0.201, 0.9233, 0.5197], ["Tb", 0.2034, 0.1435, 0.8412], ["Tb", 0.5339, 0.7874, 0.8377], ["O", 0.8661, 0.6686, 0.7953], ["Tb", 0.6777, 0.1524, 0.7742], ["O", 0.7967, 0.128, 0.8362], ["O", 0.494, 0.4299, 0.3775], ["Tb", 0.0035, 0.2985, 0.8169], ["O", 0.5808, 0.4962, 0.7429], ["O", 0.2996, 0.9955, 0.4031], ["O", 0.2152, 0.8176, 0.8116], ["O", 0.6871, 0.0334, 0.5795], ["O", 0.0215, 0.1279, 0.7852], ["O", 0.148, 0.7048, 0.3706], ["Tb", 0.4745, 0.5959, 0.6032], ["Tb", 0.6968, 0.9526, 0.3106], ["In", 0.5743, 0.0735, 0.6418], ["O", 0.0511, 0.1236, 0.233], ["O", 0.3267, 0.5379, 0.427], ["Tb", 0.9785, 0.6494, 0.3044], ["Tb", 0.315, 0.9446, 0.7342], ["In", 0.32, 0.6281, 0.5007], ["O", 0.1701, 0.0074, 0.7669], ["O", 0.9216, 0.84, 0.5715], ["O", 0.7598, 0.4928, 0.5632], ["Tb", 0.6758, 0.6414, 0.2742], ["O", 0.4326, 0.6656, 0.7589], ["Tb", 0.7429, 0.7036, 0.7319], ["In", 0.8593, 0.9819, 0.8352], ["In", 0.0652, 0.0702, 0.7112], ["O", 0.7591, 0.9453, 0.4496], ["In", 0.679, 0.4383, 0.6432], ["O", 0.3801, 0.0915, 0.2688], ["O", 0.7376, 0.8486, 0.2477], ["O", 0.4231, 0.1828, 0.8561], ["O", 0.7092, 0.0556, 0.6962], ["O", 0.0258, 0.4027, 0.6049], ["O", 0.2344, 0.1828, 0.4579], ["Tb", 0.569, 0.4043, 0.8222], ["O", 0.1394, 0.281, 0.8811], ["O", 0.3343, 0.6824, 0.5862], ["Tb", 0.9582, 0.9166, 0.2587], ["In", 0.1655, 0.5468, 0.2463], ["O", 0.4163, 0.877, 0.666], ["O", 0.4979, 0.9345, 0.7831], ["Tb", 0.7997, 0.9294, 0.6142], ["O", 0.5409, 0.5713, 0.8675], ["O", 0.896, 0.316, 0.7388], ["H", 0.1291, 0.1993, 0.2168], ["H", 0.4467, 0.097, 0.2431], ["H", 0.2947, 0.4246, 0.2405], ["H", 0.6987, 0.4265, 0.2232], ["H", 0.0008, 0.5386, 0.8652], ["H", 0.4466, 0.1285, 0.8785], ["H", 0.7126, 0.9369, 0.9219], ["H", 0.5813, 0.609, 0.9026]]}, "structure_after_r2scan": {"lattice_angstrom": [[11.424, 0.0, 0.0], [-5.712, 9.894, 0.0], [0.0, 0.0, 24.427]], "sites_fractional": [["W", 0.1937, 0.7472, 0.0591], ["Se", 0.8596, 0.4132, 0.9907], ["Se", 0.8599, 0.413, 0.1284], ["W", 0.3617, 0.0795, 0.0589], ["Se", 0.0276, 0.7463, 0.9907], ["Se", 0.0285, 0.7453, 0.1289], ["W", 0.1922, 0.2462, 0.0587], ["Se", 0.8635, 0.9119, 0.9931], ["Se", 0.862, 0.9121, 0.1288], ["W", 0.3608, 0.5784, 0.0594], ["Se", 0.0232, 0.2437, 0.9908], ["Se", 0.0255, 0.2466, 0.127], ["W", 0.5258, 0.9113, 0.0603], ["Se", 0.1928, 0.5785, 0.9911], ["Se", 0.1931, 0.5792, 0.1263], ["W", 0.527, 0.4121, 0.0586], ["Se", 0.194, 0.0791, 0.9907], ["Se", 0.1961, 0.0811, 0.1275], ["W", 0.6941, 0.7465, 0.0607], ["Se", 0.3598, 0.4125, 0.9904], ["Se", 0.3608, 0.4111, 0.1269], ["W", 0.8604, 0.0782, 0.0604], ["Se", 0.5269, 0.7449, 0.9923], ["Se", 0.5259, 0.7447, 0.129], ["W", 0.6939, 0.247, 0.0597], ["Se", 0.3613, 0.9124, 0.9906], ["Se", 0.3596, 0.9128, 0.1282], ["W", 0.862, 0.5804, 0.0599], ["Se", 0.5284, 0.2461, 0.9905], ["Se", 0.5267, 0.2462, 0.1277], ["W", 0.029, 0.9118, 0.0602], ["Se", 0.6955, 0.5815, 0.9917], ["Se", 0.6927, 0.5776, 0.1282], ["W", 0.0245, 0.4112, 0.059], ["Se", 0.6933, 0.079, 0.9926], ["Se", 0.6931, 0.0793, 0.1287], ["O", 0.972, 0.1266, 0.6489], ["In", 0.4014, 0.5374, 0.3473], ["In", 0.0559, 0.9935, 0.5199], ["Tb", 0.3968, 0.3875, 0.4609], ["O", 0.0118, 0.2552, 0.3965], ["Tb", 0.0839, 0.4779, 0.4003], ["O", 0.7112, 0.8906, 0.8989], ["O", 0.8467, 0.5909, 0.6808], ["O", 0.495, 0.9323, 0.3391], ["O", 0.9812, 0.8819, 0.4462], ["Tb", 0.7707, 0.7758, 0.4061], ["O", 0.4705, 0.1306, 0.7012], ["O", 0.4451, 0.4707, 0.2703], ["Tb", 0.3661, 0.4226, 0.7253], ["O", 0.2055, 0.4302, 0.7798], ["Tb", 0.1059, 0.7703, 0.446], ["O", 0.8952, 0.6094, 0.4754], ["O", 0.2079, 0.9272, 0.6515], ["Tb", 0.2482, 0.6392, 0.7894], ["O", 0.8809, 0.4447, 0.3709], ["O", 0.4796, 0.3933, 0.6293], ["O", 0.7229, 0.8407, 0.7831], ["Tb", 0.7038, 0.4505, 0.4099], ["O", 0.9582, 0.4387, 0.265], ["Tb", 0.0434, 0.2442, 0.3045], ["O", 0.6334, 0.7419, 0.662], ["In", 0.8805, 0.2421, 0.6593], ["O", 0.9585, 0.0999, 0.5366], ["O", 0.6617, 0.3898, 0.2617], ["In", 0.6072, 0.9038, 0.5058], ["O", 0.3427, 0.6363, 0.8703], ["Tb", 0.8754, 0.153, 0.4632], ["In", 0.3212, 0.4501, 0.8603], ["O", 0.5929, 0.7118, 0.3467], ["O", 0.215, 0.206, 0.3245], ["O", 0.2, 0.4785, 0.3256], ["In", 0.1705, 0.5706, 0.6442], ["O", 0.5265, 0.2724, 0.4781], ["O", 0.8713, 0.689, 0.2418], ["O", 0.2343, 0.1471, 0.5684], ["O", 0.0841, 0.6705, 0.5948], ["Tb", 0.4301, 0.2816, 0.3044], ["O", 0.031, 0.5083, 0.8297], ["O", 0.2821, 0.4729, 0.6537], ["O", 0.8985, 0.961, 0.3424], ["O", 0.2341, 0.2207, 0.6812], ["In", 0.3498, 0.1561, 0.638], ["O", 0.8677, 0.33, 0.4988], ["O", 0.6472, 0.0992, 0.4721], ["In", 0.5548, 0.8319, 0.7144], ["O", 0.9161, 0.8678, 0.6847], ["O", 0.0841, 0.8742, 0.3199], ["In", 0.0039, 0.7715, 0.6395], ["O", 0.1941, 0.3804, 0.2248], ["In", 0.0433, 0.8134, 0.8198], ["O", 0.809, 0.1509, 0.3015], ["O", 0.3646, 0.3293, 0.8062], ["In", 0.3412, 0.1053, 0.5009], ["O", 0.636, 0.5811, 0.4603], ["O", 0.1253, 0.5922, 0.4821], ["O", 0.7216, 0.3398, 0.7942], ["O", 0.4523, 0.089, 0.5776], ["O", 0.644, 0.7551, 0.5487], ["Tb", 0.6668, 0.2435, 0.5363], ["O", 0.0143, 0.939, 0.8709], ["Tb", 0.158, 0.283, 0.5973], ["O", 0.4035, 0.8321, 0.4953], ["O", 0.1838, 0.7198, 0.2527], ["Tb", 0.2801, 0.8712, 0.3152], ["Tb", 0.905, 0.5036, 0.7532], ["Tb", 0.3025, 0.8498, 0.5801], ["O", 0.7177, 0.2725, 0.6343], ["Tb", 0.1175, 0.0396, 0.3811], ["O", 0.1277, 0.6399, 0.7158], ["In", 0.9594, 0.5129, 0.5388], ["In", 0.7728, 0.3065, 0.3059], ["Tb", 0.5118, 0.0659, 0.4032], ["O", 0.7852, 0.6232, 0.3516], ["O", 0.5978, 0.253, 0.357], ["O", 0.3257, 0.4494, 0.5369], ["In", 0.7682, 0.652, 0.526], ["O", 0.1929, 0.9085, 0.5196], ["Tb", 0.2089, 0.1302, 0.8414], ["Tb", 0.5442, 0.7772, 0.8394], ["O", 0.8632, 0.6538, 0.796], ["Tb", 0.6815, 0.1385, 0.7749], ["O", 0.8029, 0.1226, 0.8373], ["O", 0.483, 0.4119, 0.3785], ["Tb", 0.011, 0.2945, 0.819], ["O", 0.5911, 0.4736, 0.7357], ["O", 0.2902, 0.9857, 0.406], ["O", 0.2145, 0.8064, 0.8141], ["O", 0.6787, 0.0252, 0.5797], ["O", 0.0281, 0.1216, 0.7876], ["O", 0.14, 0.6887, 0.3708], ["Tb", 0.4736, 0.5878, 0.6012], ["Tb", 0.6866, 0.9326, 0.316], ["In", 0.5686, 0.0619, 0.6433], ["O", 0.0269, 0.1096, 0.2303], ["O", 0.3173, 0.5223, 0.4275], ["Tb", 0.9679, 0.6306, 0.3055], ["Tb", 0.3082, 0.9278, 0.7337], ["In", 0.3135, 0.6182, 0.4996], ["O", 0.1624, 0.9899, 0.766], ["O", 0.9143, 0.8226, 0.5724], ["O", 0.7515, 0.48, 0.5678], ["Tb", 0.6665, 0.6235, 0.2757], ["O", 0.4497, 0.6499, 0.7593], ["Tb", 0.7439, 0.6955, 0.7315], ["In", 0.867, 0.9766, 0.8377], ["In", 0.0591, 0.0592, 0.7123], ["O", 0.7327, 0.9341, 0.439], ["In", 0.6684, 0.4274, 0.6498], ["O", 0.3725, 0.0745, 0.2675], ["O", 0.7277, 0.831, 0.2504], ["O", 0.4313, 0.1671, 0.8509], ["O", 0.7066, 0.0427, 0.6962], ["O", 0.0214, 0.3925, 0.6049], ["O", 0.2216, 0.1692, 0.4589], ["Tb", 0.5764, 0.3912, 0.8194], ["O", 0.1516, 0.2724, 0.8808], ["O", 0.3328, 0.672, 0.5849], ["Tb", 0.9486, 0.9034, 0.2604], ["In", 0.1625, 0.5365, 0.2469], ["O", 0.4145, 0.8623, 0.6662], ["O", 0.4941, 0.912, 0.7837], ["Tb", 0.8016, 0.9264, 0.6115], ["O", 0.5547, 0.5652, 0.8639], ["O", 0.9032, 0.3056, 0.7396], ["H", 0.1067, 0.1829, 0.2138], ["H", 0.4439, 0.0802, 0.2445], ["H", 0.2868, 0.4102, 0.2388], ["H", 0.6999, 0.4146, 0.2253], ["H", 0.0229, 0.5445, 0.8641], ["H", 0.4514, 0.1085, 0.8724], ["H", 0.7145, 0.9717, 0.913], ["H", 0.597, 0.5915, 0.8997]]}, "definitions": "The barrier for holes is the channel's valence edge less the insulator's, and that for electrons is the insulator's conduction edge less the channel's. By our own rule, the glass's valence edge passes over one filled level for every 20 anions, which in oxides usually puts it 0.2 to 0.7 eV under the highest, and with nitrogen can put it further. Its conduction edge passes over up to as many empty levels that are spread over fewer than ten atoms.", "run_times": ["r²SCAN and HSE06 on the channel in our DFT code, 2 runs (3 to 12 atoms): 24 to 45 s each on 16 vCPUs (AMD EPYC, Intel Xeon).", "melt, quench and vibrations of the glass with PET-MAD, 6 runs (100 atoms): 1,605 to 2,419 s each on 4 vCPUs (AMD EPYC).", "r²SCAN relaxation of the glass in our DFT code, 6 runs (100 atoms): 94 to 527 s each on 16 vCPUs (AMD EPYC).", "levels of the glass in our DFT code, once with HSE06 and twice with dielectric-dependent PBE0, 6 runs (100 atoms): 306 to 399 s each on 16 vCPUs (AMD EPYC, Intel Xeon).", "melt and quench of the film with PET-MAD, 16 runs (137 atoms): 2,059 to 2,475 s each on 4 vCPUs (AMD EPYC).", "relaxation of the sheet on the film with PET-MAD and D3, 16 runs (173 atoms): 570 to 3,611 s each on 4 vCPUs (AMD EPYC).", "r²SCAN+rVV10 relaxation of the stack in our DFT code, 16 runs (173 atoms): 100 to 329 s each on 16 vCPUs (AMD EPYC, Intel Xeon)."]}